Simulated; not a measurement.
{"material": "amorphous Al₇₀B₂₅Zr₅ oxide", "nominal_atomic_percent": {"Al": 27.72, "B": 9.9, "O": 60.4, "Zr": 1.98}, "how_its_cells_were_made": "The learned potential PET-MAD-S 1.6 cooled 6 melts of about 101 atoms (starting temperature 3200 to 3600 K) at 89 to 99 K/ps, with its pressure corrected to DFT's, to 45% of their starting temperature, and then to 300 K in a few ps. VASP, in r²SCAN+rVV10 without spin, then relaxed each glass's atoms and volume at 0 K. Springs kept the hot anions from pairing. So fast a quench leaves more disorder than a real glass has, and the composition may really crystallise or unmix.", "cell": "Number 3 of 6. One cell's values scatter about the glass's.", "atoms_in_the_cell": {"Al": 28, "B": 10, "O": 61, "Zr": 2}, "structure": {"method": "A learned potential's quench, last relaxed in r²SCAN+rVV10 by our DFT code.", "cubic_cell_side_angstrom": 10.238, "positions_angstrom": {"Al": [[4.13, 8.64, 0.51], [0.76, 8.5, 6.45], [4.19, 8.28, 4.6], [4.61, 1.04, 4.7], [1.05, 3.35, 2.01], [5.14, 6.6, 7.34], [0.02, 8.72, 9.42], [4.46, 3.55, 7.9], [3.1, 3.09, 0.38], [4.01, 4.92, 5.09], [1.63, 10.22, 4.21], [2.39, 2.75, 5.24], [10.12, 1.63, 7.38], [1.93, 7.08, 4.05], [10.08, 2.91, 4.36], [6.06, 3.37, 4.19], [1.94, 6.28, 1.02], [6.34, 6.63, 4.33], [6.61, 9.2, 2.67], [6.56, 9.07, 5.98], [8.75, 0.07, 5.21], [7.44, 4.36, 1.5], [8.43, 1.89, 2.48], [7.1, 2.49, 6.61], [4.78, 5.71, 10.2], [0.88, 5.35, 6.16], [0.36, 1.25, 9.94], [8.08, 9.77, 8.2]], "B": [[8.46, 3.25, 9.2], [8.18, 5.22, 7.94], [3.21, 8.62, 7.86], [7.91, 0.65, 0.61], [2.64, 1.95, 8.14], [8.28, 6.76, 2.65], [4.6, 1.16, 1.79], [8.48, 4.78, 5.66], [0.61, 6.54, 8.59], [1.62, 9.73, 1.52]], "O": [[4.19, 3.15, 4.6], [8.02, 6.4, 3.94], [0.27, 9.8, 5.33], [0.92, 9.78, 0.27], [9.03, 1.47, 4.09], [0.17, 7.7, 7.93], [5.6, 5.09, 4.18], [5.78, 2.35, 7.85], [7.88, 3.4, 0.14], [8.49, 8.56, 9.58], [4.14, 2.42, 1.64], [5.52, 7.94, 3.45], [4.88, 9.65, 5.48], [6.3, 9.66, 7.71], [2.15, 4.51, 1.16], [0.83, 6.9, 9.93], [3.56, 6.58, 4.6], [1.41, 1.51, 8.34], [8.44, 1.34, 6.71], [4.94, 0.56, 2.99], [2.53, 8.73, 4.26], [9.76, 4.56, 5.19], [0.84, 5.39, 7.92], [8.33, 9.06, 6.55], [4.06, 4.26, 9.5], [3.55, 1.9, 9.18], [4.77, 4.93, 6.82], [6.14, 1.85, 5.22], [0.9, 6.99, 5.5], [7.02, 3.11, 2.7], [9.81, 0.07, 8.47], [7.32, 0.63, 9.62], [6.03, 7.31, 5.97], [7.33, 9.58, 4.36], [7.3, 0.46, 1.84], [3.87, 9.21, 8.98], [2.8, 9.1, 1.53], [3.65, 7.45, 7.36], [0.61, 2.38, 5.94], [8.32, 5.71, 6.67], [9.6, 2.56, 8.92], [8.0, 8.0, 2.14], [2.13, 9.23, 7.31], [3.12, 2.64, 7.06], [2.29, 4.57, 5.55], [1.48, 2.96, 3.65], [2.83, 1.04, 4.91], [1.28, 6.68, 2.55], [6.1, 5.42, 1.05], [8.37, 5.89, 9.06], [9.58, 3.33, 2.5], [8.5, 5.82, 1.64], [1.47, 2.25, 0.67], [1.05, 0.09, 2.58], [5.86, 8.38, 0.87], [7.52, 3.82, 5.41], [7.9, 3.82, 8.0], [4.77, 0.36, 0.66], [3.55, 6.85, 0.47], [9.16, 1.16, 0.86], [5.76, 6.56, 8.97]], "Zr": [[5.29, 0.61, 8.98], [7.36, 7.11, 0.2]]}}, "density": {"method": "The volume that VASP's r²SCAN+rVV10 gave after the learned potential's quench.", "known_error": "It was 4% from the measured density (root mean square) in 45 oxide glasses and dense films.", "g_per_cm3": 3.13}, "thermal_conductivity": {"method": "Calculated by the harmonic theory of Allen and Feldman, in r²SCAN+rVV10 without spin, by our plane-wave PAW DFT code. That relaxed the cell's atoms again at its volume, to 0.003 eV/Å, and found its force constants by perturbation theory, at 500 eV and Γ. They were interpolated to 4×4×4 wavevectors, with the long-ranged forces of the Born charges. A mode's diffusivity sums its couplings to the others by the heat flux, and we gave that sum's delta function a Gaussian's standard deviation of 1.6 meV, which is four spacings of the lower half of the modes. The modes have Bose–Einstein statistics, and the structure is frozen at every temperature. Anharmonicity, the long free paths of sound waves, any electrons' heat and a film's interfaces are left out.", "known_error": "It usually reads low, and it failed its check on films. For about 55 bulk oxide glasses at room temperature, it gave a median 0.8 of the measured value, and 0.65 to 1.1 for eight in ten. About a quarter of those were measured as diffusivities, which we multiplied by our own heat capacities. For 19 oxide and nitride films the median was 0.8 too, but that range was 0.5 to 1.6, and it predicted the changes between one laboratory's films no better than assuming none. In–Zn and In–Ga–Zn oxides read 0.45 to 0.75, and no oxide of Hf or Zr could be checked. Other temperatures are nearly unchecked, and the cold values can be much lower still, as Si₃N₄'s was at 100 K.", "at_300_k_w_per_m_k": 1.23, "along_x_y_and_z_at_300_k_w_per_m_k": [1.18, 1.21, 1.29], "by_temperature_w_per_m_k": {"100 K": 0.491, "150 K": 0.76, "200 K": 0.965, "250 K": 1.12, "300 K": 1.23, "400 K": 1.37, "500 K": 1.45, "600 K": 1.5}}, "dielectric_response": {"method": "Perturbation theory in r²SCAN+rVV10 by our DFT code, on a shifted 2×2×2 mesh, with the ions' part from the harmonic modes at Γ. One soft mode can dominate that part in a cell.", "known_error": "These weren't themselves checked against measurements. In 356 oxide cells both constants were a median 2% above those of a method in VASP, whose static constant erred by about 25% against measured oxides. That one was 1.6 to 1.8 times too high for five of nine films with much La or Zr, and only 0.4 to 0.6 of the four highest measured constants, those of Nb₂O₅, SrTa₂O₆, LaLuO₃ and a bismuth borate.", "electronic_dielectric_constant": 2.82, "static_dielectric_constant": 7.84, "mean_born_charges_e": {"Al": 2.83, "B": 2.21, "O": -1.81, "Zr": 4.5}}, "run_times": ["r²SCAN+rVV10 relaxation, perturbation theory with a field and Allen–Feldman sums in our DFT code (101 atoms): 350 s on 16 vCPUs (AMD EPYC)."]}